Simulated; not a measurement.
{"formula": "Fe2Pd5Pt4", "space_group": "P2/m", "property": "electric field gradients and quadrupole couplings", "method": {"name": "r²SCAN", "program": "our DFT code", "known_error": "These runs use our DFT code's usual PAW data, as the ground state did."}, "notes": ["The gradients are for atoms at rest. Vzz is the tensor's principal value of largest size. A coupling is the size of eQVzz/h, for the isotope's tabulated quadrupole moment Q (Stone, IAEA, INDC(NDS)-0833, 2021). A site's number counts its element's sites in the structure's order.", "Spin–orbit coupling is left out, which can move the gradients at and beside Pt. In our tests it moved some heavy elements' by next to nothing, and Bi's in Bi₂Se₃ by over half.", "The gradients are those of the magnetic state, whose order, uneven filling of the orbitals or slight distortion can give a site a gradient or an asymmetry that the structure's symmetry forbids. Where it makes a site's atoms differ, the largest is given. An NQR line leaves out the hyperfine field of that order, which would split it.", "The remaining notes are on the crystal's structure and ground state.", "r²SCAN puts the magnetic metals Cr, Fe and Co too low in energy beside many of their compounds, so one that has been made can seem unstable, most of all where that element is among its competing phases.", "r²SCAN can give a metal moments that are too large, or that the real one lacks, and can choose the wrong order."], "caution": "Some of these results are doubtful; see the notes after them.", "values": {"sites": {"Fe": {"Vzz_1e21_V_per_m2": -1.93, "asymmetry": 0.08}, "Pd1": {"Vzz_1e21_V_per_m2": -2.02, "asymmetry": 0.96, "isotope": "105Pd", "quadrupole_coupling_size_MHz": 32.3, "highest_NQR_line_MHz": 8.61}, "Pd2": {"Vzz_1e21_V_per_m2": 1.16, "asymmetry": 0.55, "isotope": "105Pd", "quadrupole_coupling_size_MHz": 18.4, "highest_NQR_line_MHz": 5.25}, "Pd3": {"Vzz_1e21_V_per_m2": 1.91, "asymmetry": 0.57, "isotope": "105Pd", "quadrupole_coupling_size_MHz": 30.5, "highest_NQR_line_MHz": 8.65}, "Pt1": {"Vzz_1e21_V_per_m2": -10.5, "asymmetry": 0.86, "Vzz_axis": "along b (towards a neighbouring Pt)"}, "Pt2": {"Vzz_1e21_V_per_m2": -7.73, "asymmetry": 0.34, "Vzz_axis": "along b (towards a neighbouring Pt)"}}}, "structure": {"cell": {"a": 6.882, "b": 2.719, "c": 8.812, "beta": 94.43}, "sites": [["Fe", "2m", 0.4294, 0, 0.3613], ["Pd", "1a", 0, 0, 0], ["Pd", "2m", 0.0564, 0, 0.3106], ["Pd", "2m", 0.3247, 0, 0.8418], ["Pt", "2n", 0.2457, 0.5, 0.5633], ["Pt", "2n", 0.319, 0.5, 0.1192]], "relaxed_in": "r²SCAN", "starting_structure": "a calculated one from the Alexandria database"}, "ground_state": {"method": "r²SCAN", "program": "our DFT code", "energy_above_hull_meV_per_atom": 86, "magnetic_order": "ferromagnetic"}, "notes_on_the_results": {"notes": ["By Löwdin's projections in our DFT code, Pt1's d orbitals hold 9.04 electrons, and dxy + dx²−y² − (dxz + dyz)/2 − dz² is +0.06, with z along the axis of Vzz; Pt2's d orbitals hold 9.03 electrons, and dxy + dx²−y² − (dxz + dyz)/2 − dz² is +0.07, with z along the axis of Vzz. These counts move charge from anions to cations, so they compare only between sites with like neighbours, and to about 0.03 electron. A positive imbalance makes Vzz more positive, but uneven p orbitals, which aren't counted, often outweigh it.", "The gradient at Pd1, Pd2, Pd3, Pt1 and Pt2 is what is left of large parts that cancel. In our repeats of gradients over 0.3 × 10²¹ V/m² that passed our other checks, our DFT code's and VASP's sizes differed by over a quarter at 3 of 36 sites of Pd.", "At Fe, Pd1, Pd2 and Pd3, a coarser mesh of k-points may change the gradient by up to a quarter, or by 0.04 × 10²¹ V/m² where it is small.", "We haven't compared a gradient at Pt1 and Pt2 with measurement, so the known error doesn't cover it.", "Where the asymmetry is near 1, Vzz's sign and axis say little."]}, "run_times": {"this_property": ["Our DFT code, r²SCAN single point with electric field gradients (11 atoms, 1,190 k-points, spin-polarised): 3.2 min on 16 vCPUs (Intel Xeon).", "Our DFT code, r²SCAN single point with electric field gradients on a coarser k-mesh as a check (11 atoms, 504 k-points, spin-polarised): 62 s on 16 vCPUs (Intel Xeon).", "Our DFT code, r²SCAN single point (11 atoms, 576 k-points, spin-polarised): 99 s on 16 vCPUs (Intel Xeon).", "Together these used 94 vCPU-minutes."]}}